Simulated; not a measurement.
{"material": "Ag(111) on Sc₂O₃(110) (bixbyite structure)", "family": "metal films on oxides and halides", "design": {"metal": "Ag(111)", "substrate": "Sc2O3(110)"}, "interface": "Ag(111) on Sc₂O₃(110) (bixbyite structure)", "metal_structure": "fcc", "model": "A clean film on a clean face, at 0 K. It is strained to a common cell with at least six of its atoms to a layer, and never to a smaller one or a multiple of that, even where the two lattices match, so it usually meets the face at many different sites. The work of adhesion is the work to part them, or twice the metal's surface energy if that is less. The contact angle follows from it by the Young–Dupré equation.", "method": "r²SCAN+rVV10 with PAW at 450 eV, in the DFT code. The learned potential PET-MAD searched for the face's reconstruction and the film's placing, and DFT relaxed the lowest that it found, with the ceramic's lower half held and the film's outer layers rigid. There is no dipole correction. Each material's crystal and surface energy, and an insulator's band edges, were calculated once beforehand, and aren't among this design's timed runs.", "check_against_measurements": {"summary": "The work of adhesion was compared with published wetting, mostly read at second hand (Harding 1970, Ogino 1973, Li 1992, Gladkikh 2015, and others). Nearly all is of liquid drops, whose works were divided by 0.78, the median ratio of the liquids' measured tensions to the calculated surface energies. On 46 pairs, changes were 0.73 J/m² off, against 0.84 for predicting none, but changes of substrate alone were no better than predicting none, and Fe, Co and Ni on silica came out about 1 J/m² too low. So the least change is supported only for a change of metal. A single contact angle, fitted to all pairs, does better, at 0.60. Pairs that reacted in the laboratory were left out, though some are allowed here, such as Ti on MgO. The angle was not scored, and the height and the barrier are unchecked. Three pairs that were found later, on Y₂O₃ and BaTiO₃, were missed by 0.4 to 0.6 J/m², and leave those figures nearly as they are. Only 16 of the listed crystals were compared, so the rest are unchecked, as are films of Sb, Bi and compounds.", "properties": {"work of adhesion": {"bar": "missed, with an error in a change of 0.73 J/m² where at most 0.45 was allowed, and 73% of signs right where 80% were needed", "least_change_taken_as_resolved": "0.8 J/m²"}}, "failed": {"a work of adhesion's change between two substrates": "an error in a change of 0.68 J/m², against a bar of 0.45 and 0.60 for predicting no change"}}, "known_limit": "The work to part is the strained film's, while the metal's surface energy is the unstrained one. The contact angle, the cap on the work of adhesion and any interface energy therefore mix the two, and may be biased where the strain changes the film's area by over 5%, as it does in this cell. The size of that bias wasn't calculated.", "work_of_adhesion_J_per_m2": 0.83, "work_to_part_J_per_m2": 0.83, "work_to_part_before_sides_relax_J_per_m2": 0.92, "work_to_part_by_PET_MAD_J_per_m2": 0.48, "given_back_as_sides_relax_J_per_m2": {"film": 0.03, "ceramic": 0.06}, "contact_angle_degrees": 109, "metal_surface_energy_J_per_m2": 1.24, "ceramic_surface_energy_mean_of_both_faces_J_per_m2": 1.65, "first_layer_above_highest_ceramic_atom_angstrom": 2.28, "first_layer_to_nearest_ceramic_atom": {"Ag–Sc": {"least_angstrom": 2.94, "mean_angstrom": 3.23, "film_atoms": 20, "film_atoms_near_the_least": 14, "near_means_within_angstrom": 0.35}, "Ag–O": {"least_angstrom": 2.27, "mean_angstrom": 2.99, "film_atoms": 20, "film_atoms_near_the_least": 6, "near_means_within_angstrom": 0.35}}, "in_the_top_angstrom_of_a_cell_of_the_bare_face": "6 O and 4 Sc", "area_angstrom2": 136.2, "film_principal_strains": [-0.017, -0.0369], "angle_as_laid_between_film_shortest_in_plane_bond_and_face_shortest_repeat_degrees": 25.2, "k_mesh": [3, 2, 1], "electron_barrier_with_HSE06_edges_eV": 2.69, "ceramic_HSE06_gap_on_its_mesh_eV": 5.7, "barrier_range_over_the_middle_atoms_eV": 0.26, "barrier_definition": "The bulk's HSE06 conduction edge, lined up on the electrostatic potential at the slab's middle atoms, less the slab's r²SCAN+rVV10 Fermi level. The range is the span of those atoms' line-ups. That span is between single sites of a thin, relaxed slab, and isn't the mean's error. In 173 test designs the innermost atoms alone moved the mean by at most about 0.25 eV.", "bulk_HSE06_and_r2SCAN_edges_seconds_on_16_CPUs": 738, "structure_relaxed_by_PET_MAD": {"cell_angstrom": [[5.666, 8.012, 0.0], [-11.331, 8.012, 0.0], [0.0, 0.0, 33.269]], "elements": ["Sc", "Sc", "O", "O", "O", "O", "O", "O", "Sc", "Sc", "Sc", "Sc", "O", "O", "O", "O", "O", "O", "Sc", "Sc", "O", "O", "Sc", "Sc", "O", "O", "O", "O", "Sc", "Sc", "Sc", "Sc", "O", "O", "O", "O", "Sc", "Sc", "O", "O", "Sc", "Sc", "O", "O", "O", "O", "O", "O", "Sc", "Sc", "Sc", "Sc", "O", "O", "O", "O", "O", "O", "Sc", "Sc", "O", "O", "Sc", "Sc", "O", "O", "O", "O", "Sc", "Sc", "Sc", "Sc", "O", "O", "O", "O", "Sc", "Sc", "O", "O", "Sc", "Sc", "O", "O", "O", "O", "O", "O", "Sc", "Sc", "Sc", "Sc", "O", "O", "O", "O", "O", "O", "Sc", "Sc", "O", "O", "Sc", "Sc", "O", "O", "O", "O", "Sc", "Sc", "Sc", "Sc", "O", "O", "O", "O", "Sc", "Sc", "O", "O", "Sc", "Sc", "O", "O", "O", "O", "O", "O", "Sc", "Sc", "Sc", "Sc", "O", "O", "O", "O", "O", "O", "Sc", "Sc", "O", "O", "Sc", "Sc", "O", "O", "O", "O", "Sc", "Sc", "Sc", "Sc", "O", "O", "O", "O", "Sc", "Sc", "O", "O", "Ag", "Ag", "Ag", "Ag", "Ag", "Ag", "Ag", "Ag", "Ag", "Ag", "Ag", "Ag", "Ag", "Ag", "Ag", "Ag", "Ag", "Ag", "Ag", "Ag", "Ag", "Ag", "Ag", "Ag", "Ag", "Ag", "Ag", "Ag", "Ag", "Ag", "Ag", "Ag", "Ag", "Ag", "Ag", "Ag", "Ag", "Ag", "Ag", "Ag", "Ag", "Ag", "Ag", "Ag", "Ag", "Ag", "Ag", "Ag", "Ag", "Ag", "Ag", "Ag", "Ag", "Ag", "Ag", "Ag", "Ag", "Ag", "Ag", "Ag", "Ag", "Ag", "Ag", "Ag", "Ag", "Ag", "Ag", "Ag", "Ag", "Ag", "Ag", "Ag", "Ag", "Ag", "Ag", "Ag", "Ag", "Ag", "Ag", "Ag"], "positions_angstrom": [[1.056, 5.086, 5.617], [-1.777, 13.098, 5.617], [-5.975, 9.213, 5.5], [2.523, 9.213, 5.5], [-6.553, 14.744, 5.508], [-3.72, 6.732, 5.508], [0.433, 7.026, 5.58], [-8.065, 7.026, 5.58], [-7.3, 10.674, 5.794], [1.199, 10.674, 5.794], [-1.653, 6.725, 5.796], [-4.486, 14.737, 5.796], [-10.475, 8.684, 5.874], [-1.977, 8.684, 5.874], [-0.839, 4.728, 5.83], [-3.671, 12.741, 5.83], [2.112, 3.327, 5.669], [-0.72, 11.339, 5.669], [-4.054, 8.734, 5.96], [4.444, 8.734, 5.96], [-6.486, 11.991, 7.0], [-3.653, 3.979, 7.0], [1.596, 7.855, 7.01], [-6.903, 7.855, 7.01], [2.138, 5.746, 7.156], [-6.36, 5.746, 7.156], [-0.69, 2.316, 7.304], [-3.523, 10.328, 7.304], [-7.094, 13.99, 7.326], [-4.261, 5.977, 7.326], [1.361, 2.012, 7.245], [-1.472, 10.024, 7.245], [-7.857, 9.677, 7.42], [0.641, 9.677, 7.42], [-2.196, 6.198, 7.683], [-5.028, 14.211, 7.683], [-4.458, 12.124, 7.621], [-1.625, 4.112, 7.621], [3.655, 7.965, 7.674], [-4.843, 7.965, 7.674], [-7.31, 11.16, 8.888], [1.189, 11.16, 8.888], [-10.514, 8.743, 8.933], [-2.015, 8.743, 8.933], [0.821, 7.304, 8.915], [-7.677, 7.304, 8.915], [1.894, 3.238, 8.996], [-0.939, 11.25, 8.996], [1.614, 5.288, 9.134], [-6.884, 5.288, 9.134], [-4.035, 9.291, 9.107], [-1.202, 1.279, 9.107], [-0.41, 4.862, 9.195], [-3.242, 12.874, 9.195], [-7.555, 13.186, 9.267], [-4.722, 5.174, 9.267], [-5.269, 11.015, 9.269], [-2.437, 3.002, 9.269], [-1.206, 6.878, 9.362], [-9.705, 6.878, 9.362], [-4.995, 8.108, 10.507], [3.503, 8.108, 10.507], [-9.721, 9.876, 10.559], [-1.223, 9.876, 10.559], [-7.57, 10.054, 10.587], [0.928, 10.054, 10.587], [-5.253, 13.876, 10.77], [-2.42, 5.863, 10.77], [-7.082, 8.01, 10.808], [1.416, 8.01, 10.808], [-1.422, 4.009, 10.836], [-4.255, 12.021, 10.836], [-0.412, 2.149, 10.91], [-3.245, 10.161, 10.91], [1.897, 5.97, 11.083], [-6.601, 5.97, 11.083], [4.046, 6.153, 11.085], [-4.452, 6.153, 11.085], [-0.669, 7.912, 11.157], [-9.168, 7.912, 11.157], [-4.45, 9.158, 12.321], [-1.621, 1.148, 12.321], [-0.416, 4.989, 12.424], [-3.243, 13.001, 12.42], [1.895, 2.816, 12.413], [-0.933, 10.821, 12.424], [-5.257, 11.146, 12.484], [-2.426, 3.136, 12.484], [-1.616, 6.721, 12.572], [-4.45, 14.731, 12.567], [-7.291, 10.731, 12.583], [1.208, 10.728, 12.591], [-7.575, 12.788, 12.669], [-4.742, 4.773, 12.673], [-6.485, 8.731, 12.728], [2.009, 8.734, 12.736], [4.846, 7.285, 12.735], [-3.653, 7.28, 12.741], [1.61, 4.869, 12.845], [-6.883, 4.868, 12.849], [-9.295, 7.993, 13.992], [-0.795, 7.996, 14.003], [-1.222, 3.851, 14.064], [-4.047, 11.867, 14.056], [-3.51, 9.788, 14.064], [-0.691, 1.777, 14.069], [2.16, 6.336, 14.274], [-6.33, 6.329, 14.28], [-9.924, 10.011, 14.276], [-1.418, 10.017, 14.291], [4.243, 6.009, 14.291], [-4.253, 6.002, 14.3], [-5.006, 13.679, 14.368], [-2.171, 5.665, 14.378], [-7.834, 10.24, 14.574], [0.673, 10.242, 14.604], [-7.294, 8.152, 14.522], [1.204, 8.159, 14.539], [0.82, 4.005, 14.654], [-2.01, 12.024, 14.661], [-1.645, 7.109, 15.814], [-4.476, 15.124, 15.804], [-7.677, 12.735, 15.929], [-4.842, 4.716, 15.962], [-4.873, 11.273, 15.884], [-2.05, 3.255, 15.909], [4.731, 7.238, 15.919], [-3.763, 7.235, 15.926], [-4.065, 9.273, 16.062], [-1.228, 1.259, 16.078], [1.638, 5.284, 16.135], [-6.86, 5.284, 16.153], [-6.113, 8.88, 16.167], [2.374, 8.88, 16.219], [-10.411, 9.196, 16.157], [-1.911, 9.196, 16.177], [0.414, 7.002, 16.255], [-8.082, 7.003, 16.248], [-6.937, 10.849, 16.405], [1.562, 10.846, 16.455], [0.691, 4.072, 17.471], [-2.128, 12.066, 17.482], [-6.835, 13.813, 17.479], [-4.005, 5.809, 17.497], [-1.928, 5.981, 17.474], [-4.76, 13.991, 17.453], [-8.15, 9.788, 17.726], [0.338, 9.771, 17.807], [-1.425, 4.014, 17.683], [-4.26, 12.025, 17.661], [-7.114, 8.002, 17.662], [1.375, 7.97, 17.696], [2.572, 6.358, 17.851], [-5.918, 6.394, 17.863], [-3.743, 9.957, 18.003], [-0.864, 1.928, 18.013], [1.179, 2.209, 17.849], [-1.685, 10.2, 17.884], [-6.289, 11.923, 18.101], [-3.445, 3.915, 18.162], [-3.003, 24.166, 20.617], [-5.801, 20.181, 20.616], [-8.41, 18.953, 20.474], [-5.299, 25.747, 20.422], [-5.559, 22.962, 20.562], [-8.084, 21.774, 20.524], [-10.665, 20.542, 20.499], [-7.547, 27.398, 20.679], [-7.821, 24.543, 20.588], [-10.369, 23.355, 20.524], [-12.92, 22.175, 20.394], [-9.774, 29.031, 20.652], [-10.058, 26.148, 20.386], [-12.625, 24.98, 20.619], [-15.17, 23.803, 20.451], [-0.706, 22.615, 20.624], [-12.319, 27.798, 20.393], [-3.535, 18.592, 20.681], [-6.126, 17.375, 20.399], [-3.281, 21.394, 20.292], [-1.387, 24.051, 23.006], [-4.213, 20.051, 23.01], [-6.779, 18.823, 22.945], [-3.659, 25.656, 22.951], [-3.93, 22.825, 22.988], [-6.491, 21.64, 23.007], [-9.032, 20.434, 22.952], [-5.902, 27.244, 22.978], [-6.193, 24.452, 22.992], [-8.757, 23.23, 22.992], [-11.308, 22.032, 22.946], [-8.179, 28.862, 23.034], [-8.482, 26.04, 23.009], [-11.003, 24.843, 22.962], [-13.572, 23.634, 22.978], [-10.458, 30.453, 23.036], [-10.745, 27.627, 22.914], [-13.266, 26.452, 23.015], [-4.517, 17.224, 22.974], [-1.682, 21.215, 22.893], [-5.43, 15.911, 25.416], [-2.598, 19.917, 25.416], [-5.147, 18.715, 25.416], [-7.697, 17.513, 25.416], [-2.314, 22.721, 25.416], [-4.864, 21.519, 25.416], [-7.413, 20.318, 25.416], [-9.963, 19.116, 25.416], [-4.581, 24.324, 25.416], [-7.13, 23.122, 25.416], [-9.68, 21.92, 25.416], [-12.229, 20.718, 25.416], [-6.847, 25.926, 25.416], [-9.396, 24.724, 25.416], [-11.946, 23.522, 25.416], [-14.495, 22.321, 25.416], [-9.113, 27.529, 25.416], [-11.663, 26.327, 25.416], [-14.212, 25.125, 25.416], [-11.379, 29.131, 25.416], [-2.975, 24.19, 27.769], [-5.808, 20.184, 27.769], [-8.358, 18.982, 27.769], [-5.242, 25.793, 27.769], [-5.525, 22.988, 27.769], [-8.074, 21.786, 27.769], [-10.624, 20.585, 27.769], [-7.508, 27.395, 27.769], [-7.791, 24.591, 27.769], [-10.341, 23.389, 27.769], [-12.89, 22.187, 27.769], [-9.774, 28.998, 27.769], [-10.057, 26.193, 27.769], [-12.607, 24.991, 27.769], [-15.156, 23.79, 27.769], [-0.709, 22.588, 27.769], [-12.324, 27.796, 27.769], [-3.542, 18.582, 27.769], [-6.092, 17.38, 27.769], [-3.259, 21.386, 27.769]]}, "structure_relaxed_by_DFT": {"cell_angstrom": [[5.666, 8.012, 0.0], [-11.331, 8.012, 0.0], [0.0, 0.0, 33.269]], "elements": ["Sc", "Sc", "O", "O", "O", "O", "O", "O", "Sc", "Sc", "Sc", "Sc", "O", "O", "O", "O", "O", "O", "Sc", "Sc", "O", "O", "Sc", "Sc", "O", "O", "O", "O", "Sc", "Sc", "Sc", "Sc", "O", "O", "O", "O", "Sc", "Sc", "O", "O", "Sc", "Sc", "O", "O", "O", "O", "O", "O", "Sc", "Sc", "Sc", "Sc", "O", "O", "O", "O", "O", "O", "Sc", "Sc", "O", "O", "Sc", "Sc", "O", "O", "O", "O", "Sc", "Sc", "Sc", "Sc", "O", "O", "O", "O", "Sc", "Sc", "O", "O", "Sc", "Sc", "O", "O", "O", "O", "O", "O", "Sc", "Sc", "Sc", "Sc", "O", "O", "O", "O", "O", "O", "Sc", "Sc", "O", "O", "Sc", "Sc", "O", "O", "O", "O", "Sc", "Sc", "Sc", "Sc", "O", "O", "O", "O", "Sc", "Sc", "O", "O", "Sc", "Sc", "O", "O", "O", "O", "O", "O", "Sc", "Sc", "Sc", "Sc", "O", "O", "O", "O", "O", "O", "Sc", "Sc", "O", "O", "Sc", "Sc", "O", "O", "O", "O", "Sc", "Sc", "Sc", "Sc", "O", "O", "O", "O", "Sc", "Sc", "O", "O", "Ag", "Ag", "Ag", "Ag", "Ag", "Ag", "Ag", "Ag", "Ag", "Ag", "Ag", "Ag", "Ag", "Ag", "Ag", "Ag", "Ag", "Ag", "Ag", "Ag", "Ag", "Ag", "Ag", "Ag", "Ag", "Ag", "Ag", "Ag", "Ag", "Ag", "Ag", "Ag", "Ag", "Ag", "Ag", "Ag", "Ag", "Ag", "Ag", "Ag", "Ag", "Ag", "Ag", "Ag", "Ag", "Ag", "Ag", "Ag", "Ag", "Ag", "Ag", "Ag", "Ag", "Ag", "Ag", "Ag", "Ag", "Ag", "Ag", "Ag", "Ag", "Ag", "Ag", "Ag", "Ag", "Ag", "Ag", "Ag", "Ag", "Ag", "Ag", "Ag", "Ag", "Ag", "Ag", "Ag", "Ag", "Ag", "Ag", "Ag"], "positions_angstrom": [[1.056, 5.086, 5.617], [-1.777, 13.098, 5.617], [-5.975, 9.213, 5.5], [2.523, 9.213, 5.5], [-6.553, 14.744, 5.508], [-3.72, 6.732, 5.508], [0.433, 7.026, 5.58], [-8.065, 7.026, 5.58], [-7.3, 10.674, 5.794], [1.199, 10.674, 5.794], [-1.653, 6.725, 5.796], [-4.486, 14.737, 5.796], [-10.475, 8.684, 5.874], [-1.977, 8.684, 5.874], [-0.839, 4.728, 5.83], [-3.671, 12.741, 5.83], [2.112, 3.327, 5.669], [-0.72, 11.339, 5.669], [-4.054, 8.734, 5.96], [4.444, 8.734, 5.96], [-6.486, 11.991, 7.0], [-3.653, 3.979, 7.0], [1.596, 7.855, 7.01], [-6.903, 7.855, 7.01], [2.138, 5.746, 7.156], [-6.36, 5.746, 7.156], [-0.69, 2.316, 7.304], [-3.523, 10.328, 7.304], [-7.094, 13.99, 7.326], [-4.261, 5.977, 7.326], [1.361, 2.012, 7.245], [-1.472, 10.024, 7.245], [-7.857, 9.677, 7.42], [0.641, 9.677, 7.42], [-2.196, 6.198, 7.683], [-5.028, 14.211, 7.683], [-4.458, 12.124, 7.621], [-1.625, 4.112, 7.621], [3.655, 7.965, 7.674], [-4.843, 7.965, 7.674], [-7.31, 11.16, 8.888], [1.189, 11.16, 8.888], [-10.514, 8.743, 8.933], [-2.015, 8.743, 8.933], [0.821, 7.304, 8.915], [-7.677, 7.304, 8.915], [1.894, 3.238, 8.996], [-0.939, 11.25, 8.996], [1.614, 5.288, 9.134], [-6.884, 5.288, 9.134], [-4.035, 9.291, 9.107], [-1.202, 1.279, 9.107], [-0.41, 4.862, 9.195], [-3.242, 12.874, 9.195], [-7.555, 13.186, 9.267], [-4.722, 5.174, 9.267], [-5.269, 11.015, 9.269], [-2.437, 3.002, 9.269], [-1.206, 6.878, 9.362], [-9.705, 6.878, 9.362], [-4.995, 8.108, 10.507], [3.503, 8.108, 10.507], [-9.721, 9.876, 10.559], [-1.223, 9.876, 10.559], [-7.57, 10.054, 10.587], [0.928, 10.054, 10.587], [-5.253, 13.876, 10.77], [-2.42, 5.863, 10.77], [-7.082, 8.01, 10.808], [1.416, 8.01, 10.808], [-1.422, 4.009, 10.836], [-4.255, 12.021, 10.836], [-0.412, 2.149, 10.91], [-3.245, 10.161, 10.91], [1.897, 5.97, 11.083], [-6.601, 5.97, 11.083], [4.046, 6.153, 11.085], [-4.452, 6.153, 11.085], [-0.669, 7.912, 11.157], [-9.168, 7.912, 11.157], [-4.454, 9.154, 12.32], [-1.625, 1.144, 12.32], [-0.414, 4.987, 12.418], [-3.242, 13.0, 12.414], [1.89, 2.81, 12.412], [-0.938, 10.816, 12.422], [-5.261, 11.145, 12.479], [-2.431, 3.134, 12.481], [-1.62, 6.716, 12.572], [-4.454, 14.726, 12.567], [-7.293, 10.723, 12.585], [1.204, 10.72, 12.593], [-7.574, 12.78, 12.665], [-4.74, 4.765, 12.67], [-6.487, 8.724, 12.727], [2.007, 8.726, 12.735], [4.84, 7.281, 12.739], [-3.658, 7.276, 12.744], [1.612, 4.864, 12.844], [-6.883, 4.863, 12.847], [-9.302, 7.99, 13.983], [-0.803, 7.989, 13.996], [-1.22, 3.843, 14.059], [-4.048, 11.858, 14.052], [-3.508, 9.777, 14.054], [-0.687, 1.768, 14.057], [2.158, 6.326, 14.272], [-6.331, 6.32, 14.276], [-9.923, 10.003, 14.275], [-1.421, 10.007, 14.288], [4.238, 5.997, 14.295], [-4.258, 5.992, 14.303], [-5.011, 13.667, 14.361], [-2.175, 5.653, 14.373], [-7.84, 10.232, 14.571], [0.664, 10.233, 14.599], [-7.299, 8.146, 14.527], [1.198, 8.151, 14.542], [0.818, 3.997, 14.651], [-2.012, 12.012, 14.654], [-1.657, 7.1, 15.811], [-4.487, 15.116, 15.796], [-7.68, 12.724, 15.926], [-4.84, 4.703, 15.954], [-4.876, 11.256, 15.87], [-2.053, 3.242, 15.892], [4.719, 7.226, 15.918], [-3.774, 7.222, 15.925], [-4.071, 9.261, 16.055], [-1.232, 1.247, 16.065], [1.632, 5.274, 16.131], [-6.865, 5.277, 16.146], [-6.117, 8.862, 16.162], [2.375, 8.858, 16.202], [-10.424, 9.181, 16.148], [-1.924, 9.179, 16.167], [0.404, 6.992, 16.244], [-8.094, 6.994, 16.23], [-6.937, 10.834, 16.402], [1.565, 10.83, 16.445], [0.683, 4.049, 17.447], [-2.134, 12.04, 17.453], [-6.839, 13.804, 17.476], [-4.016, 5.793, 17.494], [-1.937, 5.954, 17.45], [-4.759, 13.965, 17.422], [-8.164, 9.779, 17.699], [0.331, 9.76, 17.774], [-1.424, 3.997, 17.669], [-4.256, 12.011, 17.648], [-7.135, 7.984, 17.654], [1.364, 7.957, 17.682], [2.563, 6.342, 17.858], [-5.935, 6.381, 17.839], [-3.76, 9.946, 17.996], [-0.889, 1.921, 17.998], [1.165, 2.185, 17.842], [-1.693, 10.175, 17.87], [-6.286, 11.906, 18.095], [-3.449, 3.884, 18.162], [-2.995, 24.195, 20.525], [-5.788, 20.202, 20.517], [-8.404, 18.995, 20.384], [-5.285, 25.776, 20.313], [-5.54, 22.992, 20.486], [-8.065, 21.802, 20.421], [-10.654, 20.576, 20.439], [-7.538, 27.423, 20.581], [-7.804, 24.577, 20.506], [-10.356, 23.372, 20.428], [-12.907, 22.206, 20.372], [-9.769, 29.053, 20.55], [-10.049, 26.169, 20.33], [-12.621, 24.997, 20.534], [-15.164, 23.827, 20.396], [-0.7, 22.633, 20.531], [-12.314, 27.812, 20.336], [-3.532, 18.604, 20.587], [-6.126, 17.398, 20.349], [-3.265, 21.423, 20.223], [-1.379, 24.078, 22.87], [-4.2, 20.082, 22.868], [-6.773, 18.851, 22.816], [-3.652, 25.683, 22.815], [-3.921, 22.846, 22.853], [-6.484, 21.665, 22.867], [-9.024, 20.459, 22.824], [-5.892, 27.264, 22.841], [-6.182, 24.476, 22.866], [-8.748, 23.252, 22.849], [-11.299, 22.057, 22.83], [-8.17, 28.889, 22.893], [-8.473, 26.061, 22.873], [-10.992, 24.868, 22.832], [-13.566, 23.662, 22.852], [-10.45, 30.479, 22.899], [-10.729, 27.654, 22.792], [-13.254, 26.481, 22.881], [-4.511, 17.253, 22.848], [-1.671, 21.242, 22.77], [-5.418, 15.942, 25.236], [-2.585, 19.948, 25.236], [-5.135, 18.746, 25.236], [-7.684, 17.544, 25.236], [-2.302, 22.752, 25.236], [-4.852, 21.55, 25.236], [-7.401, 20.348, 25.236], [-9.951, 19.147, 25.236], [-4.568, 24.355, 25.236], [-7.118, 23.153, 25.236], [-9.667, 21.951, 25.236], [-12.217, 20.749, 25.236], [-6.835, 25.957, 25.236], [-9.384, 24.755, 25.236], [-11.934, 23.554, 25.236], [-14.483, 22.352, 25.236], [-9.101, 27.56, 25.236], [-11.65, 26.358, 25.236], [-14.2, 25.156, 25.236], [-11.367, 29.162, 25.236], [-2.963, 24.221, 27.589], [-5.796, 20.215, 27.589], [-8.345, 19.013, 27.589], [-5.229, 25.824, 27.589], [-5.513, 23.019, 27.589], [-8.062, 21.817, 27.589], [-10.612, 20.616, 27.589], [-7.496, 27.426, 27.589], [-7.779, 24.622, 27.589], [-10.328, 23.42, 27.589], [-12.878, 22.218, 27.589], [-9.762, 29.028, 27.589], [-10.045, 26.224, 27.589], [-12.595, 25.022, 27.589], [-15.144, 23.82, 27.589], [-0.697, 22.619, 27.589], [-12.311, 27.827, 27.589], [-3.53, 18.612, 27.589], [-6.079, 17.411, 27.589], [-3.246, 21.417, 27.589]]}, "run_times": ["search of a film's placings with PET-MAD (240 atoms): 109 s on 16 vCPUs (AMD EPYC).", "r²SCAN+rVV10 relaxation of a slab (240 atoms): 649 s on 60 vCPUs (AMD EPYC).", "r²SCAN+rVV10 relaxation of a slab, 4 runs (80 to 160 atoms): 191 to 314 s each on 16 vCPUs (AMD EPYC, Intel Xeon).", "r²SCAN+rVV10 levels of a slab (240 atoms): 150 s on 60 vCPUs (AMD EPYC)."]}